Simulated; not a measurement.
{"formula": "Ba2Bi2O2Se3", "space_group": "C2/m", "property": "band gap", "method": {"name": "HSE06, without phonons or spin–orbit coupling, but for the values that name the coupling", "program": "dft", "known_error": "In our tests on 56 compounds of Tl, Pb or Bi, HSE06 without spin–orbit coupling missed the measured gap by 0.5 eV on average, and was usually too wide."}, "notes": ["The change that spin–orbit coupling makes to the gap is from HSE06 made self-consistent with it.", "In our tests on 16 gaps under 4 eV, HSE06 with the coupling was 0.2 eV narrower than measured on average, and it can be 1 eV narrower in an ionic crystal.", "Coordinates of k are in the reciprocal axes of the conventional cell."], "structure": {"cell": {"a": 13.905, "b": 4.18, "c": 9.781, "beta": 123.6}, "sites": [["Ba", "4i", 0.0989, 0, 0.3963], ["Bi", "4i", 0.3135, 0, 0.8668], ["O", "4i", 0.3138, 0, 0.6543], ["Se", "2a", 0, 0, 0], ["Se", "4i", 0.3611, 0, 0.2709]], "relaxed_in": "r²SCAN+rVV10", "starting_structure": "a measured one from the Crystallography Open Database"}, "values": {"band_gap_eV": 1.88, "gap_type": "indirect", "valence_top_at": "zone-boundary point k = (1, 0, 0)", "conduction_bottom_at": "zone-boundary point k = (1, 0, −0.5)", "least_direct_gap_eV": 1.93, "least_direct_gap_at": "zone-boundary point k = (1, 0, 0)", "band_gap_with_spin_orbit_eV": 1.42, "gap_type_with_spin_orbit": "direct, or nearly so", "least_direct_gap_with_spin_orbit_eV": 1.42}, "ground_state": {"method": "r²SCAN+rVV10", "program": "dft", "energy_above_hull_meV_per_atom": 0, "band_gap_eV": 1.62, "band_gap_with_spin_orbit_eV": 1.18, "magnetic_order": "none"}, "notes_on_the_results": {"notes": ["The remaining notes are on the crystal's structure and ground state.", "The crystal's relaxation began in space group P2_1/c with 18 atoms in the primitive cell, and ended within 0.03 Å of the higher symmetry of space group C2/m."]}, "run_times": {"this_property": ["HSE06 single point with band energies, 2 runs (9 atoms): 17 s (24 k-points, bands at 1 k-point) and 27 s (54 k-points, bands at 5 k-points) on 16 vCPUs (AMD EPYC).", "HSE06+SOC single point with band energies (9 atoms, 24 k-points, bands at 1 k-point): 3.3 min on 16 vCPUs (AMD EPYC).", "Together these used 64 vCPU-minutes."]}}